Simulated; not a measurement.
{"formula": "Ba3V2O8", "space_group": "R-3m", "property": "the electronic and static permittivities, Born charges and optical vibrations at Γ", "method": {"name": "the dielectric response, starting from the crystal as relaxed in B3LYP", "program": "our DFT code", "run_in": "B3LYP", "as_run": ["Our DFT code calculated the response to a field and the vibrations at Γ by perturbation theory in B3LYP, for the relaxed crystal. The force constants come from a coarser k-mesh than usual, and are corrected by the change that r²SCAN shows between the two."], "by_quantity": ["birefringence: B3LYP, of the electrons alone, at long wavelengths; in size", "refractive index: B3LYP, of the electrons alone, at long wavelengths"], "in_general": "Perturbation theory gives the electronic permittivity and, except in most magnets, the Born charges. Where it can't take the ground state's functional, another stands in. Harmonic vibrations give the ions' part. Against measurements, r²SCAN's electronic permittivity was typically 5% off (HSE06's 2%), at worst 31% high or 66% low, and the top frequency 3%. Across 120 crystals, r²SCAN's static permittivity was typically 4% off below 20, and 21% above. Our DFT code gives the electrons' response and force constants. A repeat uses VASP. Our own scripts take slopes where runs give only forces or Berry phases, impose symmetry and sum rules, find the modes, and apply Gonze and Lee's formulas."}, "notes": ["Our DFT code calculated the response to a field and the vibrations at Γ by perturbation theory in B3LYP, for the relaxed crystal. The force constants come from a coarser k-mesh than usual, and are corrected by the change that r²SCAN shows between the two."], "structure": {"cell": {"a": 5.889, "c": 21.433}, "sites": [["Ba", "3a", 0, 0, 0], ["Ba", "6c", 0, 0, 0.2054], ["V", "6c", 0, 0, 0.4069], ["O", "6c", 0, 0, 0.328], ["O", "18h", 0.1588, 0.8412, 0.5665]], "relaxed_in": "B3LYP", "starting_structure": "a measured one from the Crystallography Open Database"}, "values": {"electronic_permittivity": 3.44, "static_permittivity": 22.7, "refractive_index": 1.854, "birefringence": 0.012, "lowest_optical_vibration_at_Γ_in_cm⁻¹": 38, "highest_vibration_at_Γ_without_the_longitudinal_shift_in_cm⁻¹": 878, "highest_vibration_at_Γ_with_the_longitudinal_shift_in_cm⁻¹": 940}, "notes_on_the_results": {"notes": ["Electronic permittivity ε∞, with the ions held: 3.42 in the plane of a and b and 3.47 along c, with a mean of 3.44. Well below the gap and above the vibrations, the mean gives a refractive index of 1.854, and the birefringence is 0.012, with the higher index for a field along c.", "Born charges in e, as means over directions: Ba1 +2.72 (principal values +2.42, +2.87 and +2.87), Ba2 +2.99 (principal values +2.77, +2.77 and +3.41), V +3.47, O1 −1.82 (principal values −3.55, −0.96 and −0.96), O2 −2.00 (principal values −3.38, −1.31 and −1.31).", "Static permittivity, with the ions free and the cell held: 28.5 in the plane of a and b and 11.1 along c, with a mean of 22.7. Of the 19.3 that the ions add to the mean, 8.22 comes from the vibration at 86 cm⁻¹ (kinetic energy 50% Ba, 36% O and 14% V), 7.03 from that at 38 cm⁻¹ (69% Ba and 29% O) and 2.14 from that at 146 cm⁻¹ (36% Ba, 35% O and 29% V). The polar vibrations' mean frequency, weighted by what each adds and taken over inverse squares, is 56 cm⁻¹.", "Optical vibrations at Γ, without the longitudinal shift, run from 38 to 878 cm⁻¹, and number 36. The lowest one's kinetic energy is 69% Ba and 29% O, and the highest one's 93% O. With the field that a long polar wave brings, the highest frequency in any direction is 940 cm⁻¹, and that vibration's kinetic energy is 73% O and 26% V."]}, "run_times": {"this_calculation": ["Our DFT code, B3LYP DFPT Γ-point phonons with their ground state (13 atoms, 25 k-points): 7.6 min on 16 vCPUs (AMD EPYC).", "Our DFT code, r²SCAN DFPT Γ-point phonons with their ground state, 2 runs (13 atoms): 8 s (25 k-points) and 10 s (50 k-points) on 16 vCPUs (AMD EPYC).", "Our DFT code, B3LYP single point (13 atoms, 16 k-points): 6 s on 16 vCPUs (AMD EPYC).", "Our DFT code, B3LYP DFPT permittivity and Born charges with their ground state (13 atoms, 16 k-points): 54 s on 16 vCPUs (AMD EPYC).", "Together these used 2.4 vCPU-hours."]}}